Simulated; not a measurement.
{"formula": "TiS3", "space_group": "P2_1/m", "property": "the optical frequencies, with the atoms that move in each", "method": {"name": "lattice dynamics at Γ, starting from the crystal as relaxed in PBE0", "program": "our DFT code", "run_in": "PBE0", "as_run": ["Our DFT code calculated the vibrations at Γ by perturbation theory in PBE0, for the relaxed crystal. The force constants come from a coarser k-mesh than usual, and are corrected by the change that r²SCAN shows between the two."], "in_general": "The harmonic frequencies at the zone centre of the primitive cell are calculated in the ground state's own method and magnetic order, for a metal or an insulator. They leave out the longitudinal shift, anharmonicity and the rest of the zone, so they can't show that a crystal is stable. Against 15 or more crystals' measurements, r²SCAN's and HSE06's highest frequency was typically 2 or 3% off, more if soft. Our DFT code gives the force constants, or VASP the forces on displaced atoms, from which our own scripts take them. The scripts impose the crystal's symmetry and the acoustic sum rule, and find the modes."}, "notes": ["Our DFT code calculated the vibrations at Γ by perturbation theory in PBE0, for the relaxed crystal. The force constants come from a coarser k-mesh than usual, and are corrected by the change that r²SCAN shows between the two."], "structure": {"cell": {"a": 5.005, "b": 3.396, "c": 9.487, "beta": 96.7}, "sites": [["Ti", "2e", 0.2189, 0.25, 0.3593], ["S", "2e", 0.0179, 0.25, 0.7986], ["S", "2e", 0.6134, 0.25, 0.798], ["S", "2e", 0.7399, 0.25, 0.4543]], "relaxed_in": "PBE0", "starting_structure": "a measured one from the Crystallography Open Database"}, "values": {"lowest_optical_vibration_at_Γ_in_cm⁻¹": 79, "highest_vibration_at_Γ_without_the_longitudinal_shift_in_cm⁻¹": 595}, "notes_on_the_results": {"notes": ["Optical vibrations at Γ in cm⁻¹, each with the element that has the largest share of its kinetic energy: 79 (89% S), 97 (93% S), 97 (100% S), 103 (100% S), 114 (72% S), 118 (61% S), 168 (74% S), 207 (97% S), 220 (98% S), 234 (100% S), 276 (71% Ti), 290 (65% Ti), 296 (99% S), 308 (87% S), 314 (58% S), 315 (75% S), 335 (58% Ti), 386 (54% Ti), 421 (52% Ti), 592 (98% S), 595 (98% S). In a polar crystal these are the transverse frequencies.", "Each element's frequency in cm⁻¹, if one of its atoms moved in every primitive cell, all in step, with the other atoms held, as a root mean square over sites and directions: Ti 277 and S 285. That leaves out the forces between an atom and its own copies, the nearest 3.4 Å away, so an atom that moved alone could be far faster. The root mean square of all the frequencies at Γ, with the three acoustic ones as zero, is 283 cm⁻¹."]}, "run_times": {"this_calculation": ["Our DFT code, PBE0 DFPT Γ-point phonons with their ground state (8 atoms, 40 k-points): 8.0 min on 16 vCPUs (AMD EPYC).", "Our DFT code, r²SCAN DFPT Γ-point phonons with their ground state, 2 runs (8 atoms): 97 s (40 k-points) and 3.4 min (252 k-points) on 16 vCPUs (AMD EPYC).", "Together these used 3.5 vCPU-hours."]}}